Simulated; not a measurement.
{"material": "amorphous Sb₁₁Se₈₉", "nominal_atomic_percent": {"Sb": 11.0, "Se": 89.0}, "how_its_cells_were_made": "A learned potential (a NEP) made 4 melts of about 100 atoms. Molecular dynamics on the forces of r²SCAN+rVV10, by our DFT code at Γ and a low cutoff, cooled them from 1200 to 300 K at 14 K/ps, under 0.3 GPa. The same functional and build, without spin, then relaxed each glass's atoms and volume at 0 K. The load was chosen to bring six trial glasses near their measured densities when a learned potential cooled them. So fast a quench leaves more disorder than a real glass has, and keeps some of its melt's bonds. The composition may really crystallise or unmix.", "cell": "Number 1 of 4. One cell's values scatter about the glass's.", "atoms_in_the_cell": {"Sb": 12, "Se": 92}, "structure": {"method": "A quench on DFT's forces, last relaxed in r²SCAN+rVV10 by our DFT code.", "cubic_cell_side_angstrom": 14.911, "positions_angstrom": {"Sb": [[0.54, 10.34, 1.8], [3.96, 3.28, 13.62], [12.57, 11.21, 11.68], [0.6, 2.65, 7.9], [7.83, 3.89, 6.05], [1.9, 0.3, 5.22], [13.97, 7.89, 6.39], [7.1, 0.92, 2.28], [12.63, 10.99, 4.21], [5.13, 10.35, 9.61], [10.17, 6.45, 6.26], [1.33, 5.12, 10.72]], "Se": [[4.29, 5.1, 11.68], [6.04, 12.26, 8.15], [9.73, 8.19, 12.46], [5.32, 4.46, 5.81], [4.16, 0.95, 0.96], [14.47, 12.7, 1.08], [5.03, 11.5, 11.93], [5.07, 1.51, 12.02], [10.35, 2.3, 0.4], [7.16, 6.06, 13.95], [6.41, 12.16, 0.2], [9.79, 7.95, 8.36], [6.6, 4.7, 12.12], [8.66, 4.85, 3.77], [5.84, 14.22, 14.01], [0.13, 11.81, 11.27], [8.04, 12.35, 9.4], [13.78, 4.34, 11.16], [4.88, 8.88, 1.35], [14.51, 14.84, 6.47], [3.46, 0.07, 11.05], [2.74, 10.47, 8.65], [3.18, 14.84, 7.53], [0.0, 8.9, 9.83], [11.84, 0.53, 14.8], [11.37, 13.92, 5.16], [13.02, 9.53, 2.11], [11.83, 7.87, 4.88], [8.13, 11.54, 13.63], [6.17, 6.94, 8.79], [14.63, 13.83, 12.51], [0.65, 6.31, 5.08], [5.92, 3.28, 2.64], [0.63, 7.1, 2.83], [12.54, 5.59, 9.64], [0.63, 2.75, 1.97], [10.58, 5.34, 0.64], [9.55, 13.37, 6.43], [12.65, 5.31, 1.8], [2.48, 5.98, 1.94], [11.63, 12.4, 9.52], [13.23, 11.65, 7.94], [7.67, 14.11, 10.9], [14.23, 0.84, 11.24], [8.18, 7.04, 4.68], [3.24, 13.0, 12.29], [5.15, 4.94, 8.13], [7.49, 8.22, 13.08], [12.72, 4.42, 7.6], [11.92, 1.12, 10.85], [1.38, 7.64, 11.26], [11.81, 0.78, 8.51], [9.71, 11.0, 6.8], [0.49, 9.08, 14.45], [12.71, 8.82, 10.62], [2.28, 14.4, 1.1], [3.76, 2.39, 2.89], [8.59, 12.67, 2.93], [13.48, 1.85, 2.6], [14.16, 13.09, 3.38], [3.42, 11.86, 5.3], [1.28, 5.21, 8.16], [10.97, 2.8, 7.69], [4.72, 12.84, 3.6], [10.77, 14.03, 13.28], [10.79, 13.29, 2.83], [4.48, 6.91, 2.66], [10.83, 8.85, 14.49], [14.82, 10.15, 5.45], [8.69, 10.32, 3.3], [4.64, 8.49, 6.25], [2.56, 9.88, 13.66], [3.09, 2.07, 8.5], [1.57, 2.29, 13.23], [0.32, 3.65, 14.7], [2.95, 8.23, 7.87], [4.18, 8.24, 14.12], [3.51, 12.44, 1.63], [9.8, 7.5, 1.16], [6.37, 1.74, 8.44], [1.32, 2.8, 5.4], [7.9, 10.28, 5.51], [8.3, 1.02, 9.56], [12.5, 3.8, 3.55], [3.5, 9.6, 4.55], [10.26, 12.03, 14.46], [6.21, 0.55, 6.41], [8.4, 6.44, 9.51], [0.06, 13.21, 8.15], [8.23, 1.33, 5.42], [7.6, 0.75, 14.61], [9.5, 1.95, 2.58]]}}, "density": {"method": "The volume that r²SCAN+rVV10 gave in our DFT code, after its own quench.", "known_error": "It wasn't checked against measurements of glasses with Sb or Te.", "g_per_cm3": 4.37}, "thermal_conductivity": {"method": "Calculated by the harmonic theory of Allen and Feldman, in r²SCAN+rVV10 without spin, by our plane-wave PAW DFT code. That relaxed the cell's atoms again at its volume, to 0.003 eV/Å, and found its force constants by perturbation theory, at 300 eV and Γ. They were interpolated to 4×4×4 wavevectors, with the long-ranged forces of the Born charges. A mode's diffusivity sums its couplings to the others by the heat flux, and we gave that sum's delta function a Gaussian's standard deviation of 0.33 meV, which is four spacings of the lower half of the modes. The modes have Bose–Einstein statistics, and the structure is frozen at every temperature. Anharmonicity, the long free paths of sound waves, any electrons' heat and a film's interfaces are left out.", "known_error": "It usually reads low, and it failed its check on changes. For about 35 chalcogenide glasses and films at room temperature, it gave a median of about 0.75 of the measured value, and 0.6 to 1.15 for eight in ten. Most bulk selenides read about 0.7, as did Ge₂Sb₂Te₅, the best-measured film, while one laboratory's films and two Te-rich glasses mostly read high. It followed the changes among bulk Ge–Ga–Se glasses, but among like tellurides it did worse than assuming none. Other temperatures are unchecked, and many such glasses soften or crystallise below 600 K. Those checks were on cells that learned potentials had cooled, and none has tested cells that DFT cooled.", "at_300_k_w_per_m_k": 0.118, "along_x_y_and_z_at_300_k_w_per_m_k": [0.118, 0.131, 0.105], "by_temperature_w_per_m_k": {"100 K": 0.11, "150 K": 0.115, "200 K": 0.117, "250 K": 0.118, "300 K": 0.118, "400 K": 0.119, "500 K": 0.119, "600 K": 0.119}}, "dielectric_response": {"method": "Perturbation theory in r²SCAN+rVV10 by our DFT code, on one shifted k-point, with the ions' part from the harmonic modes at Γ. One soft mode can dominate that part in a cell.", "known_error": "These weren't checked against measurements, and defect levels in a quenched cell's gap can inflate them. In 99 chalcogenide cells the electronic constant was a median 6% above that of a method in VASP, and the static one 9%. In this cell, the program warned that the k-points may be too few for this response.", "electronic_dielectric_constant": 7.6, "static_dielectric_constant": 10.4, "mean_born_charges_e": {"Sb": 2.35, "Se": -0.31}}, "run_times": ["r²SCAN+rVV10 relaxation, perturbation theory with a field and Allen–Feldman sums in our DFT code (104 atoms): 7,786 s on 16 vCPUs (Intel Xeon)."]}